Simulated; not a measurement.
{"material": "amorphous La₂Si₂O₇", "defect": "interstitial Pt", "method": "These results are calculated by density functional theory, in the hybrid HSE06 unless a key names another functional. The film is modelled by 6 periodic cells, with no surface, which were chosen from 8 for a low energy, a wide gap and few dangling bonds. First the learned potential PET-MAD-S 1.6 quenched them from the melt at about 70 K/ps, with springs to keep hot anions from pairing. r²SCAN then aged each by keeping whichever of over 100 local disturbances lowered it, and r²SCAN+rVV10 relaxed it to zero stress. Plain r²SCAN then relaxed its atoms once more. Each site is a random hollow of a cell. The film only relaxes about the defect, and isn't melted or annealed with it, so an impurity that was there during growth may be bonded otherwise. The search can move the defect by a bond or more, and to another place at each charge. Our plane-wave PAW DFT code relaxed each charge at fixed volume and spin, first in r²SCAN (500 eV) from distorted starts and from the neighbouring charges' structures, and then in HSE06 (450 eV) from the best of those, and at some sites also from the bond that two holes make in the cell with nothing added, at Γ. Spin–orbit coupling and zero-point motion are left out. Charged cells have Kumagai and Oba's correction, and vertical levels that of Gake et al., both in our own code, with the film's dielectric constants from perturbation theory in r²SCAN, at Γ in one to three of its cells. A carrier that is trapped away from the defect gets a point charge of its own, even in a neutral cell. Where such a neutral has one pair and no spin, the defect's point charge is shifted by the dipole of the ions' moves. With a distant carrier the correction is rough, and can be off by more than the error stated below.", "known_error": "In our tests, mostly on vacancies, H and main-group guests in oxides and nitrides, a site's thermodynamic level in HSE06 moved by 0.05 eV in VASP at the same structures (root mean square), by 0.2 in a cell four times as large, and by 0.2 with 60% more starts, which moved a mean of six sites by 0.1. Most hardly moved, and a few by 1 eV or more. Those starts moved HSE06's vertical levels by 0.4 eV, and formation energies in both HSE06 and r²SCAN by 0.2, apart from two sites in Si₃N₄. Where we compared them, HSE06's gaps of such cells lay from about 1.5 eV under measured ones (SiO₂ and AlN) to about 1 over (Nb₂O₅), so whether a level near an edge is in a real film's gap isn't settled.", "check_against_measurements": "In HSE06, eleven vertical levels in amorphous oxides were 0.9 eV from measured absorption, photoemission and detrapping energies (root mean square), which misses our bar of 0.6, though an absorption also has the attraction that these leave out. The error in a change was 1.2 eV, against 2.1 for predicting none. HSE06's thermodynamic levels in two silicate glasses failed against redox potentials in melts: under 80% of pairs were in order, and changes were worse than predicting none. A melt compensates each charge and these cells don't, and the errors follow the defect's charge, by about 1 eV for each unit.", "definitions": "A level is the Fermi level at which two relaxed charges are equal in energy, whatever barrier lies between them. A vertical level keeps the atoms of its first charge, and has no attraction between electron and hole. Each method's edges are its own highest filled and lowest empty levels of the same cell with nothing added. They can be tail states, and they and the film's own traps can lie on the miscoordinated atoms that a fast quench leaves. U is the level at which a charge gains an electron less that at which it loses one. It is given only at sites where every carrier is on or beside the defect, and the spin on the Pt changes in both steps with no bond between anions made or broken, so its mean needn't be the difference of the mean levels. A carrier counts as spread if under about half of it lies in a sphere of 15 atoms' volume. So small a cell can't hold a shallow, hydrogen-like state. A state with no unpaired electron is spin-restricted. Each method has its own state of each charge, which is the lowest that it found before any correction, except that one with a spread carrier has to be 0.7 eV lower to count, and one with a carrier trapped elsewhere 0.5 eV. Charges that weren't tried can be lower, as the film itself can trap further carriers. A bond is any contact within 0.45 Å of the covalent radii's sum that no third atom bridges at over 80°. But two cations, or two anions, that have two N or O neighbours in common count as bonded only if they share a filled orbital near the gap. Formation energies have the Fermi level at the method's own valence edge, and exchange atoms with fcc Pt. They leave out what the glass itself gained, where undoing the defect shows a gain. If the Pt held all the change, its formal valence would be the charge.", "charges_tried": ["+4", "+3", "+2", "+1", "0", "−1"], "sites": 6, "levels": [{"charges": "+4/+3", "above_valence_edge_in_hse06_ev": null, "below_conduction_edge_in_hse06_ev": null, "above_valence_edge_by_site_in_hse06_ev": [null, 1.0, 1.59, 2.02, 1.21, null], "above_valence_edge_where_all_carriers_are_on_or_beside_the_defect_in_hse06_ev": {"mean": 1.8, "standard_deviation": 0.3, "sites": 2}, "above_valence_edge_in_r2scan_ev": {"mean": 0.2, "standard_deviation": 0.66, "sites": 6}, "notes_on_hse06": ["At 2 of the 6 sites there is no value, as our model of point charges can't reliably place the carriers of charge +4.", "At 2 of the 6 sites a carrier lies mainly on the film's atoms beyond the defect's first neighbours at charge +4, in a trap that the film has anyway or that the defect made."]}, {"charges": "+3/+2", "above_valence_edge_in_hse06_ev": {"mean": 0.75, "standard_deviation": 0.26, "sites": 6}, "below_conduction_edge_in_hse06_ev": {"mean": 5.09, "standard_deviation": 0.4, "sites": 6}, "above_valence_edge_by_site_in_hse06_ev": [0.31, 0.96, 0.78, 0.79, 0.62, 1.02], "above_valence_edge_in_r2scan_ev": {"mean": 0.2, "standard_deviation": 0.21, "sites": 6}}, {"charges": "+2/+1", "above_valence_edge_in_hse06_ev": {"mean": 3.06, "standard_deviation": 0.22, "sites": 6}, "below_conduction_edge_in_hse06_ev": {"mean": 2.77, "standard_deviation": 0.26, "sites": 6}, "above_valence_edge_by_site_in_hse06_ev": [3.03, 3.38, 2.97, 2.87, 2.84, 3.29], "above_valence_edge_in_r2scan_ev": {"mean": 2.26, "standard_deviation": 0.17, "sites": 6}}, {"charges": "+1/0", "above_valence_edge_in_hse06_ev": {"mean": 2.3, "standard_deviation": 0.28, "sites": 6}, "below_conduction_edge_in_hse06_ev": {"mean": 3.53, "standard_deviation": 0.29, "sites": 6}, "above_valence_edge_by_site_in_hse06_ev": [2.37, 2.56, 2.34, 1.76, 2.28, 2.49], "above_valence_edge_in_r2scan_ev": {"mean": 1.55, "standard_deviation": 0.32, "sites": 6}}, {"charges": "0/−1", "above_valence_edge_in_hse06_ev": {"mean": 4.84, "standard_deviation": 0.31, "sites": 6}, "below_conduction_edge_in_hse06_ev": {"mean": 0.99, "standard_deviation": 0.27, "sites": 6}, "above_valence_edge_by_site_in_hse06_ev": [4.97, 4.85, 5.02, 5.22, 4.36, 4.62], "above_valence_edge_in_r2scan_ev": {"mean": 3.93, "standard_deviation": 0.22, "sites": 6}}, {"charges": "+4/+2", "above_valence_edge_in_hse06_ev": null, "below_conduction_edge_in_hse06_ev": null, "above_valence_edge_by_site_in_hse06_ev": [null, 0.98, 1.18, 1.41, 0.92, null], "above_valence_edge_where_all_carriers_are_on_or_beside_the_defect_in_hse06_ev": {"mean": 1.29, "standard_deviation": 0.16, "sites": 2}, "above_valence_edge_in_r2scan_ev": {"mean": 0.2, "standard_deviation": 0.35, "sites": 6}, "notes_on_hse06": ["At 2 of the 6 sites there is no value, as our model of point charges can't reliably place the carriers of charge +4.", "At 2 of the 6 sites a carrier lies mainly on the film's atoms beyond the defect's first neighbours at charge +4, in a trap that the film has anyway or that the defect made."]}, {"charges": "+2/0", "above_valence_edge_in_hse06_ev": {"mean": 2.68, "standard_deviation": 0.23, "sites": 6}, "below_conduction_edge_in_hse06_ev": {"mean": 3.15, "standard_deviation": 0.26, "sites": 6}, "above_valence_edge_by_site_in_hse06_ev": [2.7, 2.97, 2.65, 2.31, 2.56, 2.89], "above_valence_edge_in_r2scan_ev": {"mean": 1.9, "standard_deviation": 0.24, "sites": 6}}], "vertical_levels": [{"from_charge": "+4", "to_charge": "+3", "above_valence_edge_in_hse06_ev": {"mean": 3.8, "standard_deviation": 0.14, "sites": 2}, "below_conduction_edge_in_hse06_ev": {"mean": 2.03, "standard_deviation": 0.02, "sites": 2}, "above_valence_edge_by_site_in_hse06_ev": [null, null, 3.9, 3.7, null, null], "notes_on_hse06": ["At 4 of the 6 sites there is no value, as a carrier lay away from the defect, the orbital nearest the gap wasn't the defect's, the changed state wasn't found on it, a calculation failed, or a relaxed state is in doubt. Any mean leaves such sites out."]}, {"from_charge": "+3", "to_charge": "+4", "above_valence_edge_in_hse06_ev": {"mean": -0.93, "standard_deviation": 0.12, "sites": 2}, "below_conduction_edge_in_hse06_ev": {"mean": 6.67, "standard_deviation": 0.08, "sites": 2}, "above_valence_edge_by_site_in_hse06_ev": [null, null, null, -1.01, null, -0.84], "notes_on_hse06": ["At 4 of the 6 sites there is no value, as a carrier lay away from the defect, the orbital nearest the gap wasn't the defect's, the changed state wasn't found on it, a calculation failed, or a relaxed state is in doubt. Any mean leaves such sites out.", "At 2 of the 6 sites it lies within the valence band."]}, {"from_charge": "+3", "to_charge": "+2", "above_valence_edge_in_hse06_ev": {"mean": 2.11, "standard_deviation": 0.39, "sites": 6}, "below_conduction_edge_in_hse06_ev": {"mean": 3.72, "standard_deviation": 0.57, "sites": 6}, "above_valence_edge_by_site_in_hse06_ev": [1.4, 2.35, 2.05, 2.09, 2.26, 2.55]}, {"from_charge": "+2", "to_charge": "+3", "above_valence_edge_in_hse06_ev": {"mean": -0.51, "standard_deviation": 0.19, "sites": 6}, "below_conduction_edge_in_hse06_ev": {"mean": 6.35, "standard_deviation": 0.24, "sites": 6}, "above_valence_edge_by_site_in_hse06_ev": [-0.62, -0.3, -0.46, -0.55, -0.81, -0.34], "notes_on_hse06": ["At all 6 sites it lies within the valence band."]}, {"from_charge": "+2", "to_charge": "+1", "above_valence_edge_in_hse06_ev": {"mean": 5.11, "standard_deviation": 0.28, "sites": 6}, "below_conduction_edge_in_hse06_ev": {"mean": 0.72, "standard_deviation": 0.3, "sites": 6}, "above_valence_edge_by_site_in_hse06_ev": [5.07, 5.54, 5.0, 4.83, 4.89, 5.34]}, {"from_charge": "+1", "to_charge": "+2", "above_valence_edge_in_hse06_ev": {"mean": 0.68, "standard_deviation": 0.32, "sites": 6}, "below_conduction_edge_in_hse06_ev": {"mean": 5.15, "standard_deviation": 0.33, "sites": 6}, "above_valence_edge_by_site_in_hse06_ev": [0.59, 0.93, 0.64, 0.62, 0.21, 1.12]}, {"from_charge": "+1", "to_charge": "0", "above_valence_edge_in_hse06_ev": {"mean": 4.39, "standard_deviation": 0.27, "sites": 6}, "below_conduction_edge_in_hse06_ev": {"mean": 1.44, "standard_deviation": 0.32, "sites": 6}, "above_valence_edge_by_site_in_hse06_ev": [4.23, 4.72, 4.29, 4.39, 4.04, 4.69]}, {"from_charge": "0", "to_charge": "+1", "above_valence_edge_in_hse06_ev": {"mean": 0.64, "standard_deviation": 0.22, "sites": 6}, "below_conduction_edge_in_hse06_ev": {"mean": 5.19, "standard_deviation": 0.2, "sites": 6}, "above_valence_edge_by_site_in_hse06_ev": [0.97, 0.42, 0.8, 0.39, 0.66, 0.62]}, {"from_charge": "−1", "to_charge": "0", "above_valence_edge_in_hse06_ev": {"mean": 2.18, "standard_deviation": 0.59, "sites": 6}, "below_conduction_edge_in_hse06_ev": {"mean": 3.65, "standard_deviation": 0.49, "sites": 6}, "above_valence_edge_by_site_in_hse06_ev": [2.65, 2.73, 1.91, 2.7, 1.38, 1.73]}], "u_by_charge_in_hse06_ev": {"+3": {"mean": -1.02, "standard_deviation": 0.29, "sites": 2}, "+2": {"mean": 2.31, "standard_deviation": 0.23, "sites": 6}, "+1": {"mean": -0.76, "standard_deviation": 0.2, "sites": 6}, "0": {"mean": 2.54, "standard_deviation": 0.51, "sites": 6}}, "states_in_hse06": [{"charge": "+4", "sites_by_where_its_carriers_lie": {"some trapped elsewhere in the film": 4, "on or beside the defect": 2}, "sites_where_it_is_the_lowest_of_the_charges_tried_somewhere_in_the_gap": 4, "sites_where_the_lowest_charge_is_unknown_as_one_has_no_energy": 2, "sites_by_unpaired_electrons": {"0": 6}, "sites_with_a_new_bond_between_anions": {"O–O": 4}, "the_guests_spin_and_bonds_are_of": "the 2 of these sites with no carrier elsewhere", "bonds_of_the_added_Pt": {"O": {"mean_number": 6.0, "mean_length_angstrom": 2.03}}, "formation_energy_in_r2scan_ev": {"mean": -1.71, "standard_deviation": 0.57, "sites": 6}}, {"charge": "+3", "sites_by_where_its_carriers_lie": {"on or beside the defect": 6}, "sites_where_it_is_the_lowest_of_the_charges_tried_somewhere_in_the_gap": 0, "sites_where_the_lowest_charge_is_unknown_as_one_has_no_energy": 2, "sites_by_unpaired_electrons": {"1": 6}, "sites_by_element_with_most_spin": {"Pt": 4, "O": 2}, "spin_on_the_added_Pt_where_the_state_has_unpaired_electrons": {"mean": 0.49, "standard_deviation": 0.13, "sites": 6}, "bonds_of_the_added_Pt": {"O": {"mean_number": 4.2, "mean_length_angstrom": 2.0}}, "formation_energy_in_r2scan_ev": {"mean": -1.51, "standard_deviation": 0.35, "sites": 6}}, {"charge": "+2", "sites_by_where_its_carriers_lie": {"on or beside the defect": 6}, "sites_where_it_is_the_lowest_of_the_charges_tried_somewhere_in_the_gap": 4, "sites_where_the_lowest_charge_is_unknown_as_one_has_no_energy": 2, "sites_by_unpaired_electrons": {"0": 6}, "bonds_of_the_added_Pt": {"O": {"mean_number": 4.0, "mean_length_angstrom": 2.04}}, "formation_energy_in_r2scan_ev": {"mean": -1.31, "standard_deviation": 0.23, "sites": 6}}, {"charge": "+1", "sites_by_where_its_carriers_lie": {"on or beside the defect": 6}, "sites_where_it_is_the_lowest_of_the_charges_tried_somewhere_in_the_gap": 0, "sites_where_the_lowest_charge_is_unknown_as_one_has_no_energy": 2, "sites_by_unpaired_electrons": {"1": 6}, "sites_by_element_with_most_spin": {"Pt": 6}, "spin_on_the_added_Pt_where_the_state_has_unpaired_electrons": {"mean": 0.69, "standard_deviation": 0.03, "sites": 6}, "bonds_of_the_added_Pt": {"O": {"mean_number": 3.0, "mean_length_angstrom": 2.11}, "La": {"mean_number": 0.3, "mean_length_angstrom": 3.01}}, "formation_energy_in_r2scan_ev": {"mean": 0.95, "standard_deviation": 0.13, "sites": 6}}, {"charge": "0", "sites_by_where_its_carriers_lie": {"on or beside the defect": 6}, "sites_where_it_is_the_lowest_of_the_charges_tried_somewhere_in_the_gap": 4, "sites_where_the_lowest_charge_is_unknown_as_one_has_no_energy": 2, "sites_by_unpaired_electrons": {"0": 6}, "bonds_of_the_added_Pt": {"La": {"mean_number": 2.2, "mean_length_angstrom": 2.94}, "O": {"mean_number": 2.0, "mean_length_angstrom": 2.03}}, "formation_energy_in_r2scan_ev": {"mean": 2.5, "standard_deviation": 0.33, "sites": 6}}, {"charge": "−1", "sites_by_where_its_carriers_lie": {"on or beside the defect": 6}, "sites_where_it_is_the_lowest_of_the_charges_tried_somewhere_in_the_gap": 4, "sites_where_the_lowest_charge_is_unknown_as_one_has_no_energy": 2, "sites_by_unpaired_electrons": {"1": 6}, "sites_by_element_with_most_spin": {"Pt": 6}, "spin_on_the_added_Pt_where_the_state_has_unpaired_electrons": {"mean": 0.56, "standard_deviation": 0.07, "sites": 6}, "bonds_of_the_added_Pt": {"La": {"mean_number": 1.8, "mean_length_angstrom": 2.95}, "O": {"mean_number": 1.0, "mean_length_angstrom": 2.19}, "Si": {"mean_number": 0.8, "mean_length_angstrom": 2.54}}, "formation_energy_in_r2scan_ev": {"mean": 6.43, "standard_deviation": 0.28, "sites": 6}}], "film": {"cells": 6, "atoms_in_a_cell": {"La": 20, "O": 70, "Si": 20}, "atoms_of_all_its_cells_by_number_of_bonds_in_r2scan": {"La": {"6": 12, "7": 42, "8": 59, "9": 7}, "O": {"2": 26, "3": 247, "4": 147}, "Si": {"4": 120}}, "density_in_r2scan_rvv10_g_per_cm3": 4.7, "static_dielectric_constant_in_r2scan": 13.55, "electronic_dielectric_constant_in_r2scan": 3.26, "gap_in_hse06_ev": 5.83, "gap_in_r2scan_ev": 4.61, "cells_found_to_trap_one_hole_stably_with_nothing_added_in_hse06": "6 of 6", "level_of_that_hole_above_valence_edge_in_hse06_ev": {"mean": 1.02, "standard_deviation": 0.19, "sites": 6}, "cells_found_to_trap_one_electron_stably_with_nothing_added_in_hse06": "6 of 6", "level_of_that_electron_above_valence_edge_in_hse06_ev": {"mean": 5.15, "standard_deviation": 0.28, "sites": 6}}, "run_times": ["a batch of r²SCAN relaxations in our DFT code, 275 runs (110 to 111 atoms): 13 to 1,208 s each on 16 vCPUs (AMD EPYC, Intel Xeon).", "a batch of HSE06 relaxations in our DFT code, 60 runs (110 to 111 atoms): 52 to 836 s each on 16 vCPUs (AMD EPYC).", "a batch of HSE06 single points in our DFT code, 6 runs (111 atoms): 608 to 5,071 s each on 16 vCPUs (AMD EPYC).", "a further HSE06 relaxation in our DFT code, 8 runs (111 atoms): 102 to 700 s each on 16 vCPUs (Intel Xeon).", "a further r²SCAN relaxation in our DFT code, 5 runs (111 atoms): 28 to 104 s each on 16 vCPUs (Intel Xeon)."]}